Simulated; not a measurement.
{"formula": "CeMo6Se8", "space_group": "R-3", "property": "Bader charges", "method": {"name": "r²SCAN, with Bader's analysis of the density", "program": "our DFT code", "known_error": "In our tests on over 100 crystals, our DFT code's and VASP's mean charges of an element differed by 0.01 e in the median, and by about 0.3 e at most, in perchlorates, where our DFT code's match a calculation with all the electrons."}, "notes": ["Sites are numbered by element in the order of the structure's list, and are given only where an element's atoms differ by 0.05 e or more.", "A Bader charge is not an oxidation state: in a salt it's usually smaller, and in an alloy it also counts how the atoms share the space.", "Our own script averages the atoms' charges, and gives any maximum of the density on a bond between two like atoms of a non-metal or metalloid to those atoms.", "Electrons between the atoms, as in an electride, count as an atom's unless the density has a maximum there.", "The remaining notes are on the crystal's structure and ground state.", "r²SCAN leaves the 4f electron of trivalent Ce at the Fermi level, which can make an insulator a metal. A partly filled 4f shell has several states in r²SCAN, and a calculation can end in one that is up to 0.1 eV per atom above the lowest.", "r²SCAN can give a metal moments that are too large, or that the real one lacks, and can choose the wrong order."], "caution": "The crystal's structure or ground state is in some doubt; see the notes after the results.", "structure": {"cell": {"a": 9.557, "c": 12.01}, "sites": [["Ce", "3a", 0, 0, 0], ["Mo", "18f", 0.0154, 0.1678, 0.408], ["Se", "6c", 0, 0, 0.2416], ["Se", "18f", 0.0013, 0.6283, 0.7491]], "relaxed_in": "r²SCAN", "starting_structure": "a calculated one from the Materials Project"}, "values": {"mean_charges_e": {"Ce": 1.85, "Mo": 0.82, "Se": -0.85}, "charges_of_unlike_sites_e": {"Se1": -0.79, "Se2": -0.87}, "mean_basin_volumes_Å3": {"Ce": 21.5, "Mo": 14.2, "Se": 26.2}}, "ground_state": {"method": "r²SCAN", "program": "our DFT code", "energy_above_hull_meV_per_atom": 0, "magnetic_order": "ferromagnetic", "kind_of_order_is_decided_in_this_method": false}, "notes_on_the_results": {"notes": ["The remaining notes are on the crystal's structure and ground state.", "The magnetic order is undecided, since the lowest states are too close to rank with confidence.", "A distortion to a lower symmetry strains the crystal by up to 0.2% and shifts atoms by up to 0.01 Å, which is averaged out in the structure that is given."]}, "run_times": {"this_property": ["Our DFT code, r²SCAN single point with Bader charges, with its SCF unconverged (15 atoms, 288 k-points, spin-polarised): 7.0 min on 16 vCPUs (AMD EPYC).", "Our DFT code, r²SCAN single point with Bader charges (15 atoms, 288 k-points, spin-polarised): 14 min on 32 vCPUs (AMD EPYC).", "Together these used 9.3 vCPU-hours."]}}